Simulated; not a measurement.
{"fragment": "Ta(NH2)F3", "formula": "TaH2NF3", "face": "ε-TaN(10-11)", "about": "Part of a network of reactions for the thermal atomic layer deposition of TaN on itself. The slab was cut from the crystal at rev-vdW-DF2's lattice (a = 5.210, c = 2.913 Å), and is 9.2 Å thick, with its lowest 58% of atoms held and N outermost. In rev-vdW-DF2 it had the lowest surface energy of 12 endings with the film's own formula, of 4 low-index faces that aren't polar, each in its smallest cell. In rev-vdW-DF2's tests of this slab with Cl, CO and an adatom, a finer k-mesh than the energies' moved an energy of adsorption by up to 0.02 eV (0.7%), a wider cell (where the site was the same) by 0.006 eV (0.3%), and more held layers by 0.03 eV (1.1%), where the percentages are of those energies' mean size. Vibrations are taken on a rigid slab, so by the reduced mass the stretch of a bond to one of its N, other than H's, can be a quarter or more too low. The film is taken to be this form of the crystal, though it may grow in another, or be amorphous.", "method": "Plane-wave PAW DFT. rev-vdW-DF2 made the structures and vibrations, from starts that learned potentials proposed, and r²SCAN+rVV10, optB88-vdW and RPBE are single points on those structures. optB88-vdW is close kin to rev-vdW-DF2, so their agreement shows little, and RPBE has no dispersion, so it binds large fragments too weakly. A star marks what is adsorbed. Each fragment is alone in its cell on a clean face, where a film that grows is crowded and rough. Energies are electronic, with no zero-point energy unless they say so. The slab is Ta48N48, with its lowest 56 atoms held, in a cell of 1.12 nm² by 25 Å, with a dipole correction. Its k-mesh is 2×2 shifted for structures and 3×3 shifted for energies, which are extrapolated from a Gaussian smearing of 0.2 eV. Each energy had a search for lower electronic states. rev-vdW-DF2's also tested for a magnet, and the other methods have spin only where it found one. Free molecules and solids were relaxed in rev-vdW-DF2 too, in cells and meshes of their own, and each method has one cutoff for them and the slab. Atoms count as bonded within 1.22 times the sum of their covalent radii plus 0.1 Å, and hollows of different stacking aren't told apart. Wavenumbers are with the slab held still, so by the reduced mass the stretch of a bond to one of its atoms is too low, by up to about half where that atom is much the lighter.", "search": "The learned potential PET-MAD relaxed 112 starts, which were made by docking it at random sites. It then tried 96 changes to the lowest. Another learned potential relaxed 144 more starts. DFT relaxed 5 of the proposed structures.", "known_errors": ["Against 9 binding energies of H, O and small molecules on Ru, Rh and Ir, derived from measurements, the mean absolute error was 0.33 eV (29% of the mean size) in rev-vdW-DF2, 0.49 (43%) in r²SCAN+rVV10, 0.33 (29%) in optB88-vdW and 0.29 (25%) in RPBE. In rev-vdW-DF2, all of them were too strong. RPBE's error is mostly that of NH₃ and two alkanes, which it binds too weakly or not at all. In rev-vdW-DF2, 7 differences between them of over 0.2 eV (0.61 on average) were 25% off, and 100% had the right sign. So rev-vdW-DF2 missed our pass mark (0.2 eV and 25%, with differences under 50% off and 85% right in sign). Trends between faces are barely tested. No measured case had a halogen, a precursor or a large ligand, or was on Mo or a compound.", "In all 26 whole reactions that were checked against tabulated enthalpies (of metal halides, carbonyls and RuO₄), all four methods put the way from the gaseous precursor to the film too far uphill, by a mean 1.6 to 1.9 eV a molecule (47% to 57% of the mean size). Their spread doesn't show this error, and how it's shared among the steps is unknown.", "A random 75 early fragments were searched again, about three times as hard and from another seed. In rev-vdW-DF2 that found a state over 0.1 eV lower (3% of a mean formation energy) in 6 of them, by at most 0.8 eV. The larger ones among them had had about 50 to 65 starts on PET-MAD, where later ones have 112."], "first_starts_that_became_something_else_on_PET-MAD": {"Ta(NH2)F2* + F*": 13, "Ta(NH2)F* + 2 F*": 2, "Ta(NH)F3* + H*": 1, "TaF3* + NH2*": 1}, "formation_energy_eV": {"reaction": "Ta(solid) + 3 HF(g) + NH3(g) → Ta(NH2)F3* + 2 H2(g)", "rev-vdW-DF2": -7.19, "r²SCAN+rVV10": -7.84, "optB88-vdW": -7.6, "RPBE": -5.86, "range": "1.98 eV, 28% of their mean size (0.65 eV without RPBE)", "signs": "agree"}, "in_rev-vdW-DF2": {"bonded": "Ta to 1 N and 4 Ta; F to 1 Ta (×2); N to 1 Ta", "bonds_to_the_slab_Å": {"Ta1–N(s)": [2.13], "Ta1–Ta(s)": [2.76, 3.03, 3.38, 3.4], "F3–Ta(s)": [2.23], "F4–Ta(s)": [2.1], "N5–Ta(s)": [2.19]}, "own_bonds_Å": {"Ta1–F2": 1.89, "Ta1–F3": 2.04, "Ta1–F4": 2.14, "Ta1–N5": 2.15, "N5–H6": 1.03, "N5–H7": 1.02}, "bader_charge_e": -0.64, "bader_charges_e": {"Ta1": 1.99, "F2": -0.66, "F3": -0.73, "F4": -0.73, "N5": -1.27, "H6": 0.38, "H7": 0.39}, "work_function_eV": {"clean": 4.28, "with_it": 4.14}, "d_band_centre_of_the_bonded_atoms_when_clean_eV": 0.9, "largest_move_of_a_slab_atom_Å": 0.18, "wavenumbers_cm-1": "73 87 106 137 168 173 216 257 279 349 385 402 447 497 615 637 700 817 1492 3349 3446", "poses_and_their_eV_above_it_on_the_structures_mesh": [["Ta to 1 N and 4 Ta; F to 1 Ta (×2); N to 1 Ta", 0.0], ["Ta to 1 N and 4 Ta; F to 1 Ta (×2); N to 1 Ta", 0.12], ["Ta to 1 N and 4 Ta; F to 1 Ta (×2); N to 1 Ta", 0.22], ["Ta to 2 N and 4 Ta; F to 1 Ta (×2); N to 2 Ta", 0.31], ["Ta to 2 N and 4 Ta; F to 1 Ta (×2); N to 1 Ta", 0.49]], "structure_Å": "Ta1 0.00 0.00 1.34; F2 1.46 0.38 2.48; F3 -2.03 0.20 1.34; F4 -0.48 2.08 1.47; N5 -0.74 -2.00 1.62; H6 -0.10 -2.62 2.12; H7 -1.68 -2.09 2.02; Ta(s) 0.83 0.27 -1.28; Ta(s) -2.60 0.23 -0.81; Ta(s) -0.44 -2.36 -0.51; Ta(s) -0.36 2.86 -0.48; N(s) 1.25 -1.25 0.16"}, "run_times": ["a search for a fragment's poses with the learned potential PET-MAD (103 atoms): 892 s on 16 vCPUs (AMD EPYC).", "relaxations with a learned potential, and not DFT (103 atoms): 25 s on one shared H100.", "rev-vdW-DF2 relaxation of a slab, 6 runs (96 to 103 atoms): 72 to 981 s each on 16 vCPUs (AMD EPYC, Intel Xeon).", "rev-vdW-DF2 single point on a slab, with a search for lower electronic states, 3 runs (96 to 103 atoms): 51 to 1,028 s each on 16 vCPUs (AMD EPYC, Intel Xeon).", "r²SCAN+rVV10 single point on a slab, with a search for lower electronic states, 2 runs (96 to 103 atoms): 277 to 514 s each on 16 vCPUs (AMD EPYC, Intel Xeon).", "optB88-vdW single point on a slab, with a search for lower electronic states, 2 runs (96 to 103 atoms): 78 to 241 s each on 16 vCPUs (AMD EPYC, Intel Xeon).", "RPBE single point on a slab, with a search for lower electronic states, 2 runs (96 to 103 atoms): 88 to 153 s each on 16 vCPUs (AMD EPYC, Intel Xeon).", "rev-vdW-DF2 force constants of an adsorbate by finite differences in the DFT code, 2 runs (103 atoms): 600 to 940 s each on 16 vCPUs (AMD EPYC, Intel Xeon)."]}